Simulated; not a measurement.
{"material": "amorphous Ta₀.₆Ge₀.₄O₂.₃ on 4H-SiC", "family": "amorphous insulators on GaN and silicon carbide", "design": {"channel": "4H-SiC", "host": "Ta", "guest": "Ge", "share": 0.4, "nitrogen": 0}, "what": "one cell of amorphous Ta₀.₆Ge₀.₄O₂.₃", "formula": "Ta18Ge12O69", "method": "Quenched from the melt with the learned potential PET-MAD, which also gave the vibrations, and relaxed with its cell in r²SCAN (our DFT code). The gap with vibrations is from one snapshot, so its difference from the gap at rest is noisy. A gap is at Γ. It passes over one filled level for every 20 anions, and up to as many empty ones that are spread over fewer than ten atoms. The optical permittivity is from r²SCAN in VASP.", "check_against_measurements": {"summary": "Barriers for holes were compared with 18 photoemission values from three groups, mostly of simple oxides on GaN. A change of insulator within one group's values was 0.63 eV off, against 1.03 eV for predicting no change, but among the metal oxides alone it was hardly better than predicting no change. Barriers for electrons failed the same check (1.6 eV off, no better than no change), and oxynitrides, the interface's own dipole and the other properties are unchecked.", "properties": {"barrier for holes": {"bar": "missed, with an error in a change of 0.63 eV, where 0.5 was allowed and predicting no change gives 1.03", "least_change_taken_as_resolved": "0.65 eV"}}, "failed": {"barrier for electrons": "an error in a change of 1.63 eV, against a bar of 0.50 and 1.60 for predicting no change"}}, "known_limit": "Against 12 measured cases on GaN and SiC, ten of this method's conduction edges were within about 0.8 eV, as often high as low. MgO's was about 3 eV too low, and that of an oxide of Al and Ti 1.5 eV too high. So a change in the barrier for electrons between insulators was no better than predicting none.", "caveats": ["By our own rule, a cell is partly crystallised if its cations' strongest Bragg peak is over half a perfect crystal's. Glassy ones have 0.15 to 0.4 of it, and some lie between.", "The hybrid's gaps of these glasses can miss those of real films by about 2 eV either way. Silica's is 9.9 eV against a measured 8.9 (Afanas'ev and Stesmans, 2000), and MgO's barriers on GaN are 2.3 eV for holes and 0.1 for electrons, against a measured 1.2 and 2.8 (Supardan and colleagues, 2019)."], "quench_ps": 13.8, "partly_crystallised": false, "density_g_cm3": 5.228, "optical_permittivity_zz": 3.199, "gap_ev": {"r2scan": 4.08, "hse06": 5.194, "dielectric_dependent_pbe0": 6.575, "dielectric_dependent_pbe0_with_vibrations": 6.577}, "cations": {"Ge": {"anions_around": 4.0, "median_bond_angstrom": 1.747}, "Ta": {"anions_around": 5.222, "median_bond_angstrom": 1.93}}, "largest_force_left_ev_angstrom": 0.06, "structure_from_learned_potential": {"lattice_angstrom": [[11.808, 0.0, 0.0], [0.0, 11.808, 0.0], [0.0, 0.0, 11.808]], "sites_fractional": [["Ge", 0.082, 0.6243, 0.4209], ["O", 0.8763, 0.9138, 0.0011], ["O", 0.5117, 0.4261, 0.9789], ["O", 0.4555, 0.2851, 0.7238], ["Ge", 0.6361, 0.3551, 0.0066], ["Ta", 0.5871, 0.4338, 0.2564], ["Ta", 0.3027, 0.9423, 0.8224], ["Ta", 0.3562, 0.6893, 0.3814], ["O", 0.661, 0.336, 0.1516], ["O", 0.5868, 0.011, 0.7742], ["O", 0.0788, 0.3989, 0.6591], ["Ta", 0.4623, 0.5811, 0.005], ["O", 0.8756, 0.4589, 0.5572], ["O", 0.9761, 0.7262, 0.1189], ["O", 0.2401, 0.223, 0.6196], ["Ta", 0.8384, 0.7722, 0.0645], ["Ta", 0.4817, 0.4688, 0.5293], ["O", 0.3241, 0.9791, 0.6624], ["Ge", 0.21, 0.2271, 0.2039], ["O", 0.7643, 0.6583, 0.5155], ["O", 0.7902, 0.552, 0.749], ["O", 0.9276, 0.387, 0.8271], ["O", 0.2307, 0.2761, 0.8477], ["O", 0.2905, 0.1549, 0.3047], ["O", 0.8991, 0.4024, 0.1547], ["Ge", 0.748, 0.5076, 0.4975], ["O", 0.3168, 0.5526, 0.3087], ["O", 0.8377, 0.2356, 0.9839], ["Ta", 0.3655, 0.6641, 0.733], ["Ge", 0.2931, 0.8888, 0.552], ["Ge", 0.8005, 0.0225, 0.4126], ["O", 0.3707, 0.7614, 0.5394], ["O", 0.6373, 0.4538, 0.579], ["O", 0.0174, 0.6165, 0.7451], ["Ge", 0.0392, 0.1466, 0.3608], ["Ge", 0.249, 0.0123, 0.3232], ["O", 0.0677, 0.3062, 0.9979], ["Ta", 0.551, 0.174, 0.7967], ["O", 0.8592, 0.8859, 0.4367], ["O", 0.545, 0.5556, 0.1669], ["Ta", 0.8577, 0.0744, 0.9707], ["O", 0.0131, 0.0936, 0.9833], ["O", 0.5926, 0.6206, 0.9066], ["O", 0.7569, 0.071, 0.5435], ["O", 0.7393, 0.0664, 0.085], ["O", 0.1748, 0.8348, 0.8056], ["Ta", 0.9265, 0.376, 0.9942], ["O", 0.7306, 0.8392, 0.1673], ["O", 0.5221, 0.3836, 0.4005], ["O", 0.8278, 0.0468, 0.8126], ["O", 0.3913, 0.106, 0.8141], ["O", 0.4096, 0.7815, 0.2697], ["Ta", 0.9389, 0.4858, 0.7067], ["O", 0.3542, 0.9315, 0.9776], ["O", 0.2208, 0.6481, 0.6719], ["Ta", 0.8516, 0.7832, 0.5579], ["Ge", 0.3271, 0.4531, 0.2008], ["O", 0.9768, 0.532, 0.0089], ["O", 0.8057, 0.6986, 0.9266], ["O", 0.2716, 0.9409, 0.1957], ["O", 0.7159, 0.4832, 0.3538], ["O", 0.0881, 0.256, 0.448], ["O", 0.1109, 0.0171, 0.3802], ["O", 0.6737, 0.1876, 0.7021], ["O", 0.7895, 0.6217, 0.1453], ["O", 0.8952, 0.1226, 0.3631], ["Ta", 0.0936, 0.7568, 0.6917], ["O", 0.1355, 0.4941, 0.4631], ["Ge", 0.7299, 0.5803, 0.8795], ["Ge", 0.6757, 0.9743, 0.1795], ["O", 0.4476, 0.7395, 0.0549], ["Ta", 0.4037, 0.8753, 0.1225], ["O", 0.9452, 0.8246, 0.6841], ["Ta", 0.7246, 0.0225, 0.6943], ["O", 0.3296, 0.4132, 0.5476], ["O", 0.2038, 0.372, 0.2149], ["O", 0.1952, 0.7162, 0.3904], ["Ta", 0.9305, 0.5622, 0.1632], ["O", 0.4815, 0.6004, 0.441], ["O", 0.7378, 0.8695, 0.6399], ["Ta", 0.1527, 0.1763, 0.9493], ["O", 0.1516, 0.8529, 0.5754], ["O", 0.4687, 0.5714, 0.6637], ["O", 0.4409, 0.362, 0.2086], ["O", 0.608, 0.2268, 0.9338], ["O", 0.0688, 0.1841, 0.2205], ["O", 0.4008, 0.8112, 0.7803], ["O", 0.9995, 0.6927, 0.527], ["Ge", 0.3182, 0.2227, 0.7414], ["O", 0.1848, 0.0522, 0.8512], ["O", 0.3253, 0.5298, 0.0769], ["Ta", 0.1724, 0.3579, 0.5422], ["O", 0.6861, 0.0178, 0.3206], ["O", 0.7492, 0.4455, 0.9573], ["O", 0.5291, 0.9661, 0.1503], ["O", 0.3632, 0.597, 0.875], ["O", 0.2514, 0.1701, 0.0717], ["O", 0.3339, 0.9524, 0.4256], ["O", 0.995, 0.5906, 0.308]]}, "structure_after_r2scan": {"lattice_angstrom": [[11.872, -0.237, -0.167], [-0.237, 11.803, -0.157], [-0.167, -0.157, 11.87]], "sites_fractional": [["Ge", 0.0798, 0.6205, 0.4271], ["O", 0.8815, 0.9115, 0.012], ["O", 0.5081, 0.4258, 0.9704], ["O", 0.4597, 0.2855, 0.7212], ["Ge", 0.6303, 0.359, 0.0039], ["Ta", 0.5808, 0.4381, 0.2507], ["Ta", 0.305, 0.9483, 0.8244], ["Ta", 0.3538, 0.6944, 0.3794], ["O", 0.6542, 0.3409, 0.1478], ["O", 0.5795, 0.014, 0.7559], ["O", 0.071, 0.3977, 0.658], ["Ta", 0.4621, 0.5826, 0.9964], ["O", 0.8671, 0.4541, 0.5571], ["O", 0.9774, 0.7261, 0.1315], ["O", 0.236, 0.2296, 0.6289], ["Ta", 0.8425, 0.769, 0.0706], ["Ta", 0.477, 0.4793, 0.5255], ["O", 0.3184, 0.9834, 0.6645], ["Ge", 0.2113, 0.2262, 0.2071], ["O", 0.7621, 0.6556, 0.5185], ["O", 0.7891, 0.5463, 0.7509], ["O", 0.9242, 0.3836, 0.8263], ["O", 0.2423, 0.28, 0.8567], ["O", 0.2907, 0.1559, 0.3082], ["O", 0.8989, 0.3985, 0.1504], ["Ge", 0.7433, 0.5052, 0.4974], ["O", 0.3166, 0.5595, 0.2963], ["O", 0.8419, 0.2292, 0.9817], ["Ta", 0.3666, 0.6751, 0.7244], ["Ge", 0.2868, 0.8901, 0.553], ["Ge", 0.8051, 0.0182, 0.4179], ["O", 0.3657, 0.766, 0.5442], ["O", 0.6298, 0.4569, 0.5763], ["O", 0.017, 0.6125, 0.748], ["Ge", 0.0427, 0.1405, 0.3578], ["Ge", 0.2495, 0.0108, 0.3215], ["O", 0.0705, 0.3078, 0.9941], ["Ta", 0.5547, 0.1774, 0.7895], ["O", 0.8648, 0.8857, 0.4439], ["O", 0.5445, 0.5581, 0.1635], ["Ta", 0.8605, 0.0688, 0.9754], ["O", 0.0161, 0.093, 0.9807], ["O", 0.5995, 0.6196, 0.9114], ["O", 0.7628, 0.0724, 0.5458], ["O", 0.746, 0.0626, 0.0913], ["O", 0.1779, 0.8354, 0.8055], ["Ta", 0.9299, 0.3722, 0.9916], ["O", 0.7306, 0.8334, 0.1656], ["O", 0.5082, 0.3984, 0.3928], ["O", 0.8207, 0.0373, 0.8195], ["O", 0.3937, 0.1106, 0.8171], ["O", 0.4077, 0.787, 0.2709], ["Ta", 0.9345, 0.4809, 0.7074], ["O", 0.3571, 0.9331, 0.9791], ["O", 0.218, 0.6478, 0.6696], ["Ta", 0.8516, 0.7831, 0.5622], ["Ge", 0.3257, 0.4557, 0.1905], ["O", 0.9799, 0.5309, 0.013], ["O", 0.8143, 0.695, 0.9297], ["O", 0.2749, 0.9413, 0.1942], ["O", 0.7122, 0.4824, 0.3532], ["O", 0.0938, 0.2514, 0.4482], ["O", 0.111, 0.0119, 0.372], ["O", 0.6837, 0.1905, 0.7071], ["O", 0.7904, 0.6153, 0.1422], ["O", 0.8992, 0.1169, 0.3642], ["Ta", 0.0929, 0.7527, 0.6922], ["O", 0.1335, 0.4924, 0.467], ["Ge", 0.733, 0.5759, 0.8812], ["Ge", 0.6813, 0.9689, 0.1813], ["O", 0.4461, 0.7388, 0.0551], ["Ta", 0.4043, 0.875, 0.1224], ["O", 0.9459, 0.8184, 0.6908], ["Ta", 0.7227, 0.0236, 0.6927], ["O", 0.3277, 0.4192, 0.5503], ["O", 0.2038, 0.3716, 0.2124], ["O", 0.1932, 0.712, 0.392], ["Ta", 0.9301, 0.5594, 0.1647], ["O", 0.4771, 0.6125, 0.4418], ["O", 0.7404, 0.8704, 0.6371], ["Ta", 0.1557, 0.1791, 0.9497], ["O", 0.1467, 0.85, 0.5767], ["O", 0.4715, 0.5873, 0.6591], ["O", 0.4348, 0.363, 0.1977], ["O", 0.608, 0.2267, 0.9318], ["O", 0.0695, 0.1809, 0.2204], ["O", 0.4031, 0.8217, 0.7807], ["O", 0.9983, 0.6871, 0.5312], ["Ge", 0.321, 0.2261, 0.7477], ["O", 0.1876, 0.0544, 0.8528], ["O", 0.3262, 0.5255, 0.0647], ["Ta", 0.1698, 0.3595, 0.5477], ["O", 0.69, 0.0078, 0.3245], ["O", 0.7488, 0.4419, 0.9552], ["O", 0.5345, 0.9635, 0.1518], ["O", 0.3696, 0.6033, 0.8643], ["O", 0.2509, 0.1711, 0.0751], ["O", 0.3283, 0.9523, 0.4283], ["O", 0.9906, 0.5837, 0.3136]]}, "run_times": ["r²SCAN and HSE06 on the channel's crystal in our DFT code (8 atoms): 8 s on 16 vCPUs (Intel Xeon).", "melt, quench and vibrations of the glass with PET-MAD, 6 runs (99 atoms): 1,919 to 2,270 s each on 4 vCPUs (AMD EPYC).", "r²SCAN relaxation of the glass in our DFT code, 6 runs (99 atoms): 188 to 647 s each on 16 vCPUs (AMD EPYC, Intel Xeon).", "levels of the glass in our DFT code, once with HSE06 and twice with dielectric-dependent PBE0, 6 runs (99 atoms): 262 to 554 s each on 16 vCPUs (AMD EPYC, Intel Xeon).", "melt and quench of the insulator on the channel with PET-MAD, 10 runs (279 atoms): 1,323 to 2,116 s each on 16 vCPUs (AMD EPYC).", "r²SCAN relaxation of the stack in our DFT code, 10 runs (375 atoms): 191 to 733 s each on 16 vCPUs (AMD EPYC, Intel Xeon)."]}